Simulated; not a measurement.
{"formula": "La2MnTiS6", "space_group": "P2_1/c", "property": "magnetic ordering temperature, exchange couplings and magnons", "method": {"name": "r²SCAN fit to collinear orders' energies, with a classical Monte Carlo", "program": "The DFT code and UppASD 6.0.2", "known_error": "On insulators in our tests, it came within a quarter of the measured ordering temperature for 8 of 17, and was mostly too high."}, "notes": ["These values belong to the calculated collinear order, which may well not be the real one, and another order would have others.", "The couplings are from the energies of collinear orders, with the relaxed crystal held. 15 runs were made, in cells of up to 40 atoms. The k-meshes have 24 to 54 points.", "The Curie–Weiss temperature is much rougher than an ordering temperature, and can have the wrong sign where couplings compete.", "With the same couplings, quantum spins S would have mean-field and Curie–Weiss temperatures (S + 1)/S times as large as these classical ones.", "For Cr, Mn, Fe and Ni, r²SCAN's couplings are about 1.2 to 2.2 times too strong (judging by Alaei et al., arXiv:2504.15764). Classical spins order too low, which partly hides that in the temperature.", "The remaining notes are on the crystal's structure and ground state.", "r²SCAN can choose the wrong magnetic order, or give one to a crystal that really has none."], "caution": "Some of these results are doubtful; see the notes after them.", "structure": {"cell": {"a": 6.456, "b": 7.115, "c": 11.352, "beta": 124.31}, "sites": [["La", "4e", 0.2149, 0.0964, 0.7488], ["Mn", "2a", 0, 0, 0], ["Ti", "2d", 0.5, 0, 0.5], ["S", "4e", 0.1386, 0.1827, 0.4495], ["S", "4e", 0.2716, 0.6971, 0.448], ["S", "4e", 0.3586, 0.0215, 0.2532]], "relaxed_in": "r²SCAN", "starting_structure": "a calculated one from the Alexandria database"}, "values": {"neel_temperature_K": null}, "ground_state": {"method": "r²SCAN", "program": "dft", "energy_above_hull_meV_per_atom": 0, "magnetic_order": "antiferromagnetic"}, "notes_on_the_results": {"notes": ["The fit is too poor for any of the figures below to be given as a value. Such a misfit comes from couplings of more than two spins, from orbitals that are filled differently in different orders, or from longer couplings than could be fitted.", "They are fitted to E = −Σ J e·e over pairs of unit vectors, so a positive J favours parallel spins. There are 5 couplings, out to 9.4 Å, which take in those of longer bonds. Of the couplings, 3 are too small to tell from none, and taken as none. The fit misses the energies by 3.7 meV per spin, where those energies span 17 meV per spin. The spins are Mn 5.0 μB, by the orders' net moments.", "The chief couplings in meV, each with the first atom's number of such neighbours and how their spins lie: Mn–Mn −1.88 (4 at 6.70 Å, half opposed), −4.21 (2 at 9.38 Å, opposed).", "All of one atom's couplings add up to: Mn +8.43 meV. In such a sum each counts as positive where it favours this order. In the model, parallel spins lie 12 meV per spin above this order, with the structure held.", "Cooled in UppASD, the model ends in another collinear order, 3.8 meV per spin below this order. That gain is 47.1% of the cooled state's energy. In that state the Mn–Mn pairs at 6.70 Å that are parallel in this order have a mean cosine of −1.00. The gain is under twice what the fit misses its own energies by, so it doesn't show which state is really lower.", "In a classical Monte Carlo (UppASD) the cooled state orders at 43 K, against 62 K in mean field. That state isn't the collinear order that was calculated. The order's stiffness depends on distant couplings, which stand in for all longer ones, so the Monte Carlo's figure is rough. The Curie–Weiss temperature is −62 K.", "The remaining notes are on the crystal's structure and ground state.", "Without a U, the gap in r²SCAN of a compound with moments on an open d shell can be several times too narrow."]}, "run_times": {"this_property": ["r²SCAN single point, 15 runs (spin-polarised): from 16 s (20 atoms, 54 k-points) to 63 s (40 atoms, 24 k-points) on 16 vCPUs (AMD EPYC), summing to 7.6 min.", "UppASD, classical Heisenberg Monte Carlo temperature scan with the model's ground state (4 spins and 12 couplings per cell, supercells of some thousands of spins): 26 s on 16 vCPUs (AMD EPYC).", "Together these used 2.1 vCPU-hours."]}}